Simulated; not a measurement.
{"formula": "InAsS3", "space_group": "Pnma", "property": "point defect", "of": {"defect": "Sn on In's site"}, "method": {"name": "HSE06 supercell at one k-point, with the atoms held where r²SCAN+rVV10 left them after a search in PBEsol, and corrected for its size", "program": "VASP 6.6.1, with our DFT code for the band gap and the permittivities, and pydefect 0.10.1 for the correction"}, "notes": ["Charges from +1 to −1 were calculated, in a supercell of 60 atoms whose images lie 9.5 Å apart. There, at one mean-value k-point, away from Γ, VASP relaxed eleven defect structures with PBEsol, and then, with r²SCAN+rVV10, the best at each charge that the defect held. A relaxation stops, often at its first step in the second functional, once it is predicted to gain under 4 meV more in the first or 8 meV in the second, and that gain is counted. One that runs out of steps may have up to 50 meV left. The size correction (after Kumagai and Oba) uses a static permittivity of 12 to 30 by axis.", "Only the nearest neighbours are listed, so longer bonds may be left out.", "The remaining notes are on the crystal's structure and ground state.", "The gap in r²SCAN+rVV10 is typically 20 to 30% too narrow, by our tests."], "caution": "Some of these results are doubtful; see the notes after them.", "values": {"host_band_gap_eV": 1.66, "stable_charges": [1, 0], "transition_levels": [{"charges": "+1/0", "above_valence_band_eV": null, "below_conduction_band_eV": null}]}, "structure": {"cell": {"a": 9.501, "b": 3.68, "c": 13.216}, "sites": [["In", "4c", 0.1467, 0.25, 0.0414], ["As", "4c", 0.0479, 0.25, 0.634], ["S", "4c", 0.0011, 0.25, 0.8794], ["S", "4c", 0.1583, 0.25, 0.4807], ["S", "4c", 0.3162, 0.25, 0.2001]], "relaxed_in": "r²SCAN+rVV10", "starting_structure": "a guess, made by putting other elements into another crystal's structure, and relaxing or resizing it with learned potentials"}, "ground_state": {"method": "r²SCAN+rVV10", "program": "our DFT code", "energy_above_hull_meV_per_atom": 43, "magnetic_order": "none"}, "notes_on_the_results": {"notes": ["VASP then ran HSE06 on three of the defect's structures and on the perfect cell, with the atoms held. Those are the states that were stable in r²SCAN or might become so, and the hybrid hasn't tested any other charge. The valence-band top is the perfect cell's highest level, moved by r²SCAN's step from its k-point to the true top, and the gap of 1.7 eV is HSE06's by our DFT code.", "A carrier is widely spread in the hybrid. In so small a cell its exchange with itself and the size correction then make its level too deep, so that isn't settled.", "As the Fermi level rises through the gap, the defect's charge goes from +1 to 0. (+1/0) isn't settled, and came out 1.54 eV above the valence-band top and 0.12 eV below the conduction-band bottom. No negative state was found to be stable in the gap (though the crossing (0/−1) lies only 0.22 eV inside the conduction band).", "Counting from the valence-band top, the study from r²SCAN+rVV10's energies, in the same gap, has (+1/0) shallow, about 0.019 eV from the conduction-band bottom by a hydrogen-like model.", "At a charge of +1, it has 6 S at 2.50 to 2.69 Å, where In had 6 S at 2.54 to 2.73 Å. At a charge of 0, with one unpaired electron and 57% of the atoms' spin on three As, it has 6 S at 2.50 to 2.65 Å, where In had 6 S at 2.54 to 2.73 Å.", "At a charge of 0 a carrier has a wide orbital, which in so small a cell gains up to 0.09 eV too much by exchange with itself, so it may be bound that much less.", "The remaining notes are on the crystal's structure and ground state.", "An estimate puts this formula's other structure higher. It rests on a stored DFT result in our DFT code's r²SCAN, shifted by a fit to the scale of our DFT code's r²SCAN+rVV10. Only the shift depends on a structure that a learned potential relaxed."], "on_the_method": {"known_error": "Twenty donors' levels were 0.13 eV from measured ones on average, but the eight deeper than 0.1 eV were 0.3 off and the worst 1.2."}}, "run_times": {"this_property": ["Our DFT code, r²SCAN single point, 2 runs (20 atoms): 17 s (20 k-points) and 25 s (84 k-points) on 4 vCPUs (AMD EPYC).", "Our DFT code, r²SCAN single point with band energies (20 atoms, 20 k-points, bands at 68 k-points): 10 s on 16 vCPUs (AMD EPYC).", "Our DFT code, r²SCAN single point with band energies, 3 runs (20 atoms, 20 k-points): from 14 s (bands at 7 k-points) to 28 s (bands at 18 k-points) on 4 vCPUs (AMD EPYC), summing to 58 s.", "Our DFT code, HSE06 single point with band energies (20 atoms, 32 k-points, bands at 3 k-points): 3.2 min on 32 vCPUs (Intel Xeon).", "Our DFT code, r²SCAN single point with band energies (20 atoms, 48 k-points, bands at 4 k-points): 23 s on 4 vCPUs (Intel Xeon).", "Our DFT code, r²SCAN DFPT Γ-point phonons, permittivity and Born charges with their ground state (20 atoms, 60 k-points, further k-points of its own for the field's response): 4.6 min on 16 vCPUs (Intel Xeon).", "pydefect, finite-size charge corrections, 12 runs: 2 to 4 s each on 4 vCPUs, summing to 29 s.", "Its runs, timed or not, include those on the perfect crystal, and the semilocal search for the defect's structures."]}}